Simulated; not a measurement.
{"formula": "Ti5Ni4Ir", "space_group": "P4/mmm", "property": "plasma frequency and Fermi velocity", "method": {"name": "r²SCAN", "program": "The DFT code and BoltzTraP2 26.3.1", "known_error": "In our tests on 28 metals, its plasma frequencies missed the measured ones by 13% in the median and were mostly too high, most of all in the magnets Fe and FeSn, at 1.7 and 2.6 times the measured."}, "notes": ["BoltzTraP2 interpolated the bands from 2384 irreducible k-points. The sums over the Fermi surface are at 300 K, without spin–orbit coupling. The plasma frequency is Drude's, unscreened. All electrons are taken to have one mean free path λ, which isn't calculated. Correlations that make electrons heavier are left out.", "These are the figures of the magnetic order that is given, and can change much with that order.", "The remaining notes are on the crystal's structure and ground state.", "r²SCAN can give a metal moments that are too large, or that the real one lacks, and can choose the wrong order."], "caution": "The crystal's structure or ground state is in some doubt; see the notes after the results.", "values": {"plasma_frequency_eV": 3.79, "rms_fermi_velocity_1e5_m_per_s": 3.17, "resistivity_times_mean_free_path_1e-16_ohm_m2": 11.4, "lowest_plasma_frequency_eV": 1.23, "highest_plasma_frequency_eV": 4.56, "resistivity_times_mean_free_path_along_best_axis_1e-16_ohm_m2": 7.95, "resistivity_times_mean_free_path_along_worst_axis_1e-16_ohm_m2": 89.1}, "structure": {"cell": {"a": 2.963, "c": 15.661}, "sites": [["Ti", "1a", 0, 0, 0], ["Ti", "2g", 0, 0, 0.1976], ["Ti", "2g", 0, 0, 0.3932], ["Ni", "2h", 0.5, 0.5, 0.089], ["Ni", "2h", 0.5, 0.5, 0.3059], ["Ir", "1d", 0.5, 0.5, 0.5]], "relaxed_in": "r²SCAN", "starting_structure": "a calculated one from the Alexandria database"}, "ground_state": {"method": "r²SCAN", "program": "dft", "energy_above_hull_meV_per_atom": 67, "magnetic_order": "antiferromagnetic", "kind_of_order_is_decided_in_this_method": false}, "notes_on_the_results": {"notes": ["The plasma frequency is 4.56 eV in the ab plane and 1.23 along c, with a root mean square of 3.79. On their own k-mesh, these sums have 0.75 states per eV and atom at the Fermi level.", "The resistivity times λ is 7.95 × 10⁻¹⁶ Ω m² in the ab plane and 89.1 along c, with a harmonic mean of 11.4.", "The remaining notes are on the crystal's structure and ground state.", "The magnetic order is undecided, since the lowest states are too close to rank with confidence."]}, "run_times": {"this_property": ["r²SCAN single point with band energies, 14 runs (10 atoms, 676 k-points, spin-polarised): from 21 s (bands at 156 k-points) to 74 s (bands at 320 k-points) on 16 vCPUs, summing to 11 min.", "BoltzTraP2, band interpolation and Boltzmann transport, 5 runs (10 atoms, 20 bands): from 6 s (63 irreducible k-points) to 45 s (2,384 irreducible k-points) on 4 vCPUs, summing to 82 s.", "Together these used 3.1 vCPU-hours."]}}